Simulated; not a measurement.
{"formula": "SrCO3", "space_group": "Pnma", "property": "the elastic constants, and the bulk, shear and Young's moduli", "method": {"name": "small strains, starting from the crystal as relaxed in optB88-vdW", "program": "VASP 6.6.1", "run_in": "optB88-vdW", "as_run": ["VASP strained the relaxed crystal, in optB88-vdW."], "by_quantity": ["bulk modulus: optB88-vdW, Hill's mean"], "in_general": "The cell is strained slightly along each independent direction, its atoms are relaxed, and the elastic constants are read from the stresses, in the ground state's own method and magnetic order. The moduli are Hill's means for a dense polycrystal at 0 K. They say how a perfect crystal gives at first, and nothing of when it yields or breaks. Our DFT code, VASP or ABINIT gives the forces and stresses, and our own scripts fit the constants to them. Outside our DFT code they also relax the atoms, and they correct VASP's stress for its cutoff."}, "notes": ["VASP strained the relaxed crystal, in optB88-vdW."], "structure": {"cell": {"a": 5.984, "b": 5.134, "c": 8.424}, "sites": [["Sr", "4c", 0.2426, 0.25, 0.0835], ["C", "4c", 0.0881, 0.25, 0.7403], ["O", "4c", 0.0989, 0.25, 0.5868], ["O", "8d", 0.0884, 0.0313, 0.8178]], "relaxed_in": "optB88-vdW", "starting_structure": "a measured one from the Crystallography Open Database"}, "values": {"bulk_modulus_in_GPa": 65, "shear_modulus_in_GPa": 32, "Young's_modulus_in_GPa": 82}, "notes_on_the_results": {"notes": ["Elastic constants in GPa (atoms relaxed under strains of about 1%, x along a and y in the plane of a and b): C₁₁ = 76.1, C₁₂ = 34.7, C₁₃ = 45.5, C₂₂ = 155, C₂₃ = 58.3, C₃₃ = 105, C₄₄ = 37.2, C₅₅ = 35.4, C₆₆ = 27.0.", "A polycrystal, by Hill's mean: bulk modulus 64.9 GPa, shear modulus 31.8 GPa, Young's modulus 82.1 GPa, Poisson's ratio 0.29."]}, "run_times": {"this_calculation": ["The learned potential PET-OMat, finite-difference Hessian to precondition DFT's relaxation, 7 runs (20 atoms): 9 to 12 s each on 4 vCPUs (Intel Xeon), summing to 79 s.", "VASP, optB88-vdW relaxation in a fixed cell for the elastic constants, 7 runs (20 atoms, 72 k-points): from 2.0 min (4 steps) to 5.2 min (3 steps) on 32 vCPUs, summing to 26 min.", "Together these used 14 vCPU-hours."]}}